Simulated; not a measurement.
{"formula": "CuTe", "space_group": "P4/nmm", "property": "orbital make-up of the electronic states", "method": {"name": "r²SCAN+rVV10, with Löwdin's projections of the states", "program": "our DFT code", "known_error": "In our tests on 61 crystals, our DFT code and VASP agreed within 0.05 eV on a centre and 1 point on a share nine times in ten, but another choice of orbitals often changes a share by 10 to 60% of itself, and typically moves a centre by 0.1 eV, or by 0.3 for an early metal's d and 0.7 for a metal's p."}, "notes": ["Our DFT code projects the states on free atoms' orbitals, made orthogonal by Löwdin's method, and our own script averages over energy, so counts and shares are approximate.", "A shell's centre is the mean energy of the middle 80% of its filled states, over all its element's atoms, and its marks are the means around their 10% and 90% points. Its count includes its share of the bonds, so a formally empty shell has one too.", "Energies are from the Fermi level, and states are counted down to −12 eV, or −17 for Te 5s and Te 5p. A shell may have gaps between its marks, so its centre is a mean and needn't be a level. Weight in a distant band can pull a mark far out, and the centre too.", "Densities of states are of both spins, and are converged to about 5%, except beside narrow peaks and in dips. Those at the Fermi level are averaged over about 0.1 eV, so beside a steep edge they take in its tail.", "The rest of the states lies in shells that aren't named, such as most elements' outer s, or in no orbital, as between the atoms. Most metals' empty p shells aren't projected on, so their neighbours' counts and shares take in part of that weight.", "These states are calculated without spin–orbit coupling, which would split Te 5p."], "values": {"filled_shells": {"Cu 3d": {"electrons_per_atom": 9.7, "centre_eV": -2.99, "lower_mark_eV": -4.2, "upper_mark_eV": -1.6}, "Te 5s": {"electrons_per_atom": 1.9, "centre_eV": -11.33, "lower_mark_eV": -12.3, "upper_mark_eV": -6.2}, "Te 5p": {"electrons_per_atom": 4.4, "centre_eV": -3.0, "lower_mark_eV": -5.3, "upper_mark_eV": -0.6}}, "states_at_the_fermi_level_per_eV_per_atom": 0.51, "mean_states_per_eV_per_atom_in_ranges_from_the_fermi_level": {"−1.5 to 0 eV": 0.84, "−0.3 to 0 eV": 0.54, "0 to 0.3 eV": 0.46, "0 to 1.5 eV": 0.33}, "shares_at_the_fermi_level_percent": {"Te 5p": 69, "Cu 3d": 24, "Te 5s": 1, "the rest": 6}, "states_at_the_fermi_level_per_eV_per_atom_of_its_element": {"Cu 3d": 0.24, "Te 5s": 0.011, "Te 5p": 0.7}}, "structure": {"origin_choice": 2, "cell": {"a": 3.812, "c": 6.241}, "sites": [["Cu", "2a", 0.75, 0.25, 0], ["Te", "2c", 0.25, 0.25, 0.2793]], "relaxed_in": "r²SCAN+rVV10", "starting_structure": "a calculated one from the Alexandria database"}, "ground_state": {"method": "r²SCAN+rVV10", "program": "our DFT code", "energy_above_hull_meV_per_atom": 0, "magnetic_order": "none"}, "notes_on_the_results": {"notes": ["Within 1.5 eV of the Fermi level the density of states, per eV and atom and averaged over about 0.1 eV, is highest (1.26) at −1.25 eV. It stays above half of that from −1.63 to −0.43 eV, which reaches beyond those 1.5 eV. Within 1.5 eV of the Fermi level it is lowest (0.035) at the upper end of that range."]}, "run_times": {"this_property": ["Our DFT code, r²SCAN+rVV10 single point with density of states (4 atoms, 486 k-points, 3,179-point k-mesh for the density of states): 33 s on 4 vCPUs (Intel Xeon)."]}}